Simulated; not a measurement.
{"formula": "Hf3TiIr12", "space_group": "P4/mmm", "property": "optical response and colour of a metal", "method": {"name": "r²SCAN", "program": "dft", "known_error": "In our tests on 21 metals, its reflectance near 633 nm missed the measured one by 4 percentage points in the median, but by 19 to 28 in copper, TiN and AuAl₂, and in an earlier test by 38 in VN."}, "notes": ["The spectrum is that of independent particles, without local fields or spin–orbit coupling. The free electrons' damping isn't calculated, but taken as 0.1 eV. The transitions between bands are smeared by 0.1 eV, and their lifetimes, which would smooth peaks and dips, are left out.", "A reflectance is a flat surface's at normal incidence, and the colour is that of its mirror reflection in daylight. They and ε are means over polarisations. The film is free-standing and has that mean ε, and the sunlight is AM1.5G. The sphere is far smaller than the wavelength, and a value for a range is a mean over photon energy. The dip is the lowest clear local minimum from 390 to 750 nm, and its place is only rough.", "The lowest plasmon is taken as the first energy at which ε₁ rises through zero with an ε₂ under 2, or under 5 if that zero is sharp. The strongest peak of energy loss can lie far higher. Over 8 eV ε₁ often grazes zero, so the plasmon can be many eV wide, and another zero could have counted. Its energy hasn't been tested against measurement."], "values": {"unscreened_plasma_energy_of_free_electrons_eV": 5.55, "least_unscreened_plasma_energy_over_polarisations_eV": 5.1, "polarisation_of_plasmon_and_onset": "across c", "lowest_plasmon_eV": 14.01, "interband_onset_eV": null, "reflectance_percent": {"450 nm": 59, "550 nm": 50, "633 nm": 50, "650 nm": 49}, "permittivity_at_633_nm": {"ε1": 9.0, "ε2": 22}, "dip_in_reflectance": {"wavelength_nm": 690, "reflectance_percent": 47}, "interband_ε2": {"0.5 eV": 50, "0.75 eV": 30, "1 eV": 29, "1.25 eV": 42, "1.5 eV": 22, "2 eV": 22, "3 eV": 21, "5 eV": 14}, "colour_CIELAB": {"L*": 77, "a*": 0, "b*": -6, "C*": 6}, "sunlight_absorbed_by_an_opaque_piece_percent": 40, "daylight_through_a_10_nm_film_percent": 18, "width_of_hyperbolic_range_eV": 0.0, "absorption_of_a_small_sphere_in_water_um2_per_um3": {"400 to 700 nm": 9.2, "700 to 1350 nm": 5.3}, "mean_interband_ε2_from_800_to_2500_nm": 34}, "structure": {"cell": {"a": 3.921, "c": 15.672}, "sites": [["Hf", "1a", 0, 0, 0], ["Hf", "2g", 0, 0, 0.2525], ["Ti", "1b", 0, 0, 0.5], ["Ir", "1c", 0.5, 0.5, 0], ["Ir", "1d", 0.5, 0.5, 0.5], ["Ir", "2h", 0.5, 0.5, 0.2527], ["Ir", "4i", 0, 0.5, 0.1265], ["Ir", "4i", 0, 0.5, 0.3803]], "relaxed_in": "r²SCAN", "starting_structure": "a guess, made by putting other elements into another crystal's structure, and relaxing or resizing it with learned potentials"}, "ground_state": {"method": "r²SCAN", "program": "dft", "energy_above_hull_meV_per_atom": 3, "magnetic_order": "none"}, "notes_on_the_results": {"notes": ["The free electrons' plasma energy is 5.55 eV (5.8 across c and 5.1 along c). The plasmon is given for light polarised across c, where the crystal conducts best. That polarisation's ε₁ first rises through zero at 1.02 eV, but with an ε₂ of 35 that is too damped to count as a plasmon. The lowest zero that is sharp, or has little loss, is the plasmon at 14.01 eV.", "Up to 8 eV, the mean ε₂ of the transitions between bands has local peaks of 45 at 1.2 eV and 33 at 2.6 eV. For light polarised across c, the ε₂ of the transitions between bands is already over 1 at 0.3 eV, the lowest energy that is looked at, so no onset is given. A clear window, in which it stays under 1 just above the plasmon, is looked for only where the plasmon lies under 5 eV.", "Between 0.5 and 5 eV, a small sphere of it in water absorbs with its most prominent peak at 1.68 eV, where its cross-section for each volume is 10 μm² per μm³ and ε is −0.29 + 17i for the polarisation that absorbs most. By 5 eV that cross-section has risen further, to 35. The sphere's plasmon needs ε₁ near −3.5 and a small ε₂.", "From 3.95 eV to 4.06 eV, ε₁ is negative for one polarisation and positive for another, and that is the widest of several such stretches. But to count as hyperbolic it has to be larger in size than ε₂ in both, and no such range is 0.05 eV wide. Within that stretch it comes nearest at 3.98 eV, where ε is 0.98 + 24i across c and −1.7 + 28i along c."]}, "run_times": {"this_property": ["r²SCAN single point with independent-particle optics (16 atoms, 256 k-points, 128-point k-mesh for the optics, 305 bands, k·p interpolation between the k-points): 10 min on 4 vCPUs (Intel Xeon)."]}}